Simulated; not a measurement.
{"formula": "Co2PdPt4Cu", "space_group": "P4mm", "property": "magnetocrystalline anisotropy and orbital moments", "method": {"name": "r²SCAN with spin–orbit coupling, in the projected form, by second variation, summed by tetrahedra", "program": "dft", "known_error": "On 20 ferromagnetic metals in our tests, given their measured structures and orders, it had the measured easy direction for 16 and the anisotropy constant within a factor of two for 10, but another order can reverse its sign. r²SCAN has no unique form for spins that can tilt. On 60 random magnets with small cells, in the DFT code but with smearing, older PAW data and coarser k-meshes, the spin–orbit part in its multicollinear form, which we trust less, differed from the projected form's by a median of 21%, and had the other sign for 6. In the projected form, second variation came within 10% of self-consistent runs for 56 of the 58 of those that had both."}, "notes": ["These values belong to the calculated collinear order, which may well not be the real one, and another order would have others.", "The anisotropy field is 2K/M, the magnetic hardness is √(K/μ₀M²), and the bound on the energy product is for a coercivity as large as that field.", "With so heavy an element, second variation can be a third off a self-consistent result.", "The anisotropy is for 0 K, and includes the dipolar energy. We haven't tested the orbital moments against measurements.", "An element's sites are numbered as they come in the structure.", "The remaining notes are on the crystal's structure and ground state.", "r²SCAN puts the magnetic metals Cr, Fe and Co too low in energy beside many of their compounds, so one that has been made can seem unstable, most of all where that element is among its competing phases.", "r²SCAN can give a metal moments that are too large, or that the real one lacks, and can choose the wrong order."], "caution": "The crystal's structure or ground state is in some doubt; see the notes after the results.", "structure": {"cell": {"a": 2.711, "c": 15.037}, "sites": [["Co", "1a", 0, 0, 0], ["Co", "1a", 0, 0, 0.2458], ["Pd", "1a", 0, 0, 0.5017], ["Pt", "1b", 0.5, 0.5, 0.1228], ["Pt", "1b", 0.5, 0.5, 0.3639], ["Pt", "1b", 0.5, 0.5, 0.6378], ["Pt", "1b", 0.5, 0.5, 0.8813], ["Cu", "1a", 0, 0, 0.758]], "relaxed_in": "r²SCAN", "starting_structure": "a calculated one, made by putting other elements into a structure from the Materials Project or the Crystallography Open Database and relaxing it with the learned potential PET-OMat"}, "values": {"anisotropy_constant_MJ_per_m3": 3.77, "anisotropy_energy_meV_per_magnetic_atom": 1.3, "easy_axis": "c", "direction_is_clear_of_the_k_point_error": true, "anisotropy_field_T": 16, "magnetic_hardness_parameter": 3.72, "bound_on_the_energy_product_kJ_per_m3": 68, "spin_magnetisation_T": 0.59, "orbital_moments_μB": {"spins along c": {"Co1": 0.094, "Co2": 0.093, "Pd": 0.018, "Pt1": 0.088, "Pt2": 0.081, "Pt3": 0.026, "Pt4": 0.064, "Cu": -0.005}, "spins along a": {"Co1": 0.056, "Co2": 0.065, "Pd": -0.007, "Pt1": 0.092, "Pt2": 0.103, "Pt3": 0.053, "Pt4": 0.077, "Cu": -0.011}}}, "ground_state": {"method": "r²SCAN", "program": "dft", "energy_above_hull_meV_per_atom": 19, "magnetic_order": "ferromagnetic", "kind_of_order_is_decided_in_this_method": false}, "notes_on_the_results": {"notes": ["Spin–orbit coupling is added to the collinear state by second variation. In r²SCAN the spin moments within atomic spheres are Co1 2.24, Co2 2.25, Pd 0.17, Pt1 0.39, Pt2 0.37, Pt3 0.10, Pt4 0.28, Cu 0.05 μB. The magnetic atoms are taken to be those of Co1 and Co2.", "The easy axis is c. Spins at right angles to it, along a, cost 1.30 meV per magnetic atom more, so K = 3.77 MJ/m³, to within about 0.27 from the k-points and how they are summed.", "In meV per magnetic atom, the energy along a less that along c is made of +1.22 from spin–orbit coupling in second variation with smearing, +0.13 from removing the smearing and −0.05 from the dipolar fields between the atoms (without a sample's shape). Half the change in each element's spin–orbit energy is Co −0.09, Pd −0.16, Pt +1.40, Cu +0.02. That splits what two elements cause together equally between them, and would add up to the first part if second order were exact.", "Orbital moments are means over a site's atoms, projected on orthogonalised (Löwdin) atomic orbitals, in second variation, and positive where parallel to the atom's spin.", "The dipolar part is summed over the spin density of the run without spin–orbit coupling. It leaves out each atom's field on itself, taking an atom to be all the points that lie nearest to it.", "In its projected form, r²SCAN sees the spin density only along the direction that is being tested, so a tilt of the spins away from that direction has no exchange field.", "By the DFT code's own check, the state without spin–orbit coupling may be unstable. No lower one was sought, and it could have another anisotropy.", "The finest k-mesh has 10,800 points. The directions' energies are summed on it by tetrahedra, which have no smearing but converge more slowly with the k-mesh. The density, the spin and orbital moments and the elements' shares have a Gaussian smearing of 0.1 eV. The PAW data and the cutoff, of 627 eV, are the defaults of the DFT code.", "The remaining notes are on the crystal's structure and ground state.", "The magnetic order is undecided, since the lowest states are too close to rank with confidence."]}, "run_times": {"this_property": ["r²SCAN single point (8 atoms, 400 k-points, spin-polarised): 64 s on 4 vCPUs (Intel Xeon).", "NumPy and SciPy, dipolar sum over the spin density: 5 s on 4 vCPUs (Intel Xeon).", "r²SCAN single point with force-theorem magnetic anisotropy, continued from the converged state, 2 runs (8 atoms, 400 k-points, spin-polarised): 7.0 min (3,200-point k-mesh for the non-self-consistent bands) and 16 min (10,800-point k-mesh for the non-self-consistent bands) on 4 vCPUs (Intel Xeon).", "Together these used 96 vCPU-minutes."]}}